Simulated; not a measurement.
{"formula": "C7H5CdN3S2", "space_group": "P2_1/c", "property": "electric field gradients and quadrupole couplings", "method": {"name": "r²SCAN+rVV10", "program": "dft", "known_error": "In our tests on 74 crystals, 83 quadrupole couplings of various elements lay typically 10% from the measured ones, and within 25% four times in five, though small ones can be far off."}, "notes": ["The gradients are for atoms at rest. Vzz is the tensor's principal value of largest size. A coupling is the size of eQVzz/h, for the isotope's tabulated quadrupole moment Q (Stone, IAEA, INDC(NDS)-0833, 2021). A site's number counts its element's sites in the structure's order.", "Our tests had no ²H, and no ¹⁴N in a molecule. Where water or a CH₃, NH₃ or NH₄ group turns, a measured coupling is an average, and can be far smaller.", "The remaining notes are on the crystal's structure and ground state.", "The gap in r²SCAN+rVV10 is typically 20 to 30% too narrow, by our tests."], "structure": {"cell": {"a": 5.938, "b": 12.078, "c": 13.427, "beta": 102.74}, "sites": [["Cd", "4e", 0.1279, 0.1579, 0.0233], ["C", "4e", 0.0401, 0.0248, 0.6661], ["C", "4e", 0.1666, 0.6483, 0.1126], ["C", "4e", 0.1837, 0.0046, 0.382], ["C", "4e", 0.2184, 0.5486, 0.1637], ["C", "4e", 0.2205, 0.1061, 0.4306], ["C", "4e", 0.3202, 0.7177, 0.3644], ["C", "4e", 0.4438, 0.5818, 0.5932], ["N", "4e", 0.0485, 0.1767, 0.4338], ["N", "4e", 0.1486, 0.6934, 0.3883], ["N", "4e", 0.3806, 0.1098, 0.9243], ["H", "4e", 0.0737, 0.1032, 0.7057], ["H", "4e", 0.3008, 0.7083, 0.1093], ["H", "4e", 0.3276, 0.5501, 0.8807], ["H", "4e", 0.3949, 0.5302, 0.2018], ["H", "4e", 0.3922, 0.1326, 0.4693], ["S", "4e", 0.2014, 0.5446, 0.6233], ["S", "4e", 0.4451, 0.2465, 0.6719]], "relaxed_in": "r²SCAN+rVV10", "starting_structure": "a measured one from the Crystallography Open Database"}, "values": {"sites": {"Cd": {"Vzz_1e21_V_per_m2": 6.33, "asymmetry": 0.6}, "C1": {"Vzz_1e21_V_per_m2": 4.04, "asymmetry": 0.04}, "C2": {"Vzz_1e21_V_per_m2": 2.99, "asymmetry": 0.78}, "C3": {"Vzz_1e21_V_per_m2": 3.04, "asymmetry": 0.05}, "C4": {"Vzz_1e21_V_per_m2": 3.06, "asymmetry": 0.06}, "C5": {"Vzz_1e21_V_per_m2": 2.87, "asymmetry": 0.79}, "C6": {"Vzz_1e21_V_per_m2": -3.23, "asymmetry": 0.03}, "C7": {"Vzz_1e21_V_per_m2": -3.17, "asymmetry": 0.03}, "N1": {"Vzz_1e21_V_per_m2": -6.94, "asymmetry": 0.18, "Vzz_axis": "at 59° to its shortest bond (to C)", "isotope": "14N", "quadrupole_coupling_size_MHz": 3.43, "highest_NQR_line_MHz": 2.72}, "N2": {"Vzz_1e21_V_per_m2": -3.3, "asymmetry": 0.27, "Vzz_axis": "towards a neighbouring C", "isotope": "14N", "quadrupole_coupling_size_MHz": 1.63, "highest_NQR_line_MHz": 1.34}, "N3": {"Vzz_1e21_V_per_m2": -3.88, "asymmetry": 0.09, "Vzz_axis": "towards a neighbouring C", "isotope": "14N", "quadrupole_coupling_size_MHz": 1.92, "highest_NQR_line_MHz": 1.48}, "H1": {"Vzz_1e21_V_per_m2": 2.84, "asymmetry": 0.04, "isotope": "2H", "quadrupole_coupling_size_MHz": 0.196, "highest_NQR_line_MHz": 0.149}, "H2": {"Vzz_1e21_V_per_m2": 2.8, "asymmetry": 0.08, "isotope": "2H", "quadrupole_coupling_size_MHz": 0.193, "highest_NQR_line_MHz": 0.149}, "H3": {"Vzz_1e21_V_per_m2": 2.83, "asymmetry": 0.05, "isotope": "2H", "quadrupole_coupling_size_MHz": 0.196, "highest_NQR_line_MHz": 0.149}, "H4": {"Vzz_1e21_V_per_m2": 2.85, "asymmetry": 0.05, "isotope": "2H", "quadrupole_coupling_size_MHz": 0.197, "highest_NQR_line_MHz": 0.15}, "H5": {"Vzz_1e21_V_per_m2": 2.81, "asymmetry": 0.08, "isotope": "2H", "quadrupole_coupling_size_MHz": 0.194, "highest_NQR_line_MHz": 0.15}, "S1": {"Vzz_1e21_V_per_m2": 21.1, "asymmetry": 0.08, "isotope": "33S", "quadrupole_coupling_size_MHz": 35.4, "highest_NQR_line_MHz": 17.7}, "S2": {"Vzz_1e21_V_per_m2": 21.3, "asymmetry": 0.29, "isotope": "33S", "quadrupole_coupling_size_MHz": 35.7, "highest_NQR_line_MHz": 18.1}}}, "ground_state": {"method": "r²SCAN+rVV10", "program": "dft", "energy_above_hull_meV_per_atom": 251, "magnetic_order": "none"}, "notes_on_the_results": {"notes": ["By Löwdin's projections, N1's p orbital along the axis of Vzz holds 1.59 electrons, and the two across it 1.19 each on average; N2's p orbital along the axis of Vzz holds 1.47 electrons, and the two across it 1.25 each on average; N3's p orbital along the axis of Vzz holds 1.47 electrons, and the two across it 1.24 each on average. These counts move charge from anions to cations, so they compare only between sites with like neighbours, and to about 0.03 electron. In our tests such counts followed large changes of a gradient, but not always those of about 10%."]}, "run_times": {"this_property": ["r²SCAN+rVV10 single point with electric field gradients (72 atoms, 48 k-points): 35 s on 16 vCPUs (AMD EPYC).", "r²SCAN+rVV10 single point (72 atoms, 48 k-points): 77 s on 16 vCPUs (AMD EPYC).", "Together these used 30 vCPU-minutes."]}}